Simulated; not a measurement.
{"material": "amorphous SiO₂/largely crystalline HfO₂ with an oxide layer of Nb", "family": "dipole layers between amorphous silica and largely crystalline hafnia", "design": {"dopant": "Nb", "codopant": null, "share": 50}, "added_cations_1e14_per_cm2": {"Nb": 7.26}, "method": "Learned potentials made this structure. NEP89 quenched the two films, and PET-MAD relaxed them, and then, with every mass set to 25 u, melted the middle of the stack at 5000 K, held it at 3200 K for 4.5 ps, cooled it to 1400 K in 9 ps and then to 100 K, and relaxed it. r²SCAN at 500 eV (PAW, Γ point, dipole correction) then relaxed it for up to 12 steps, towards 0.12 eV/Å. Atoms tagged 0 stayed where the potentials put them, and those tagged 2 moved as one body. The undoped stacks' and crystalline oxides' values were calculated beforehand in the DFT code, with the same PAW files. A threshold shift is the vacuum step of a blank, which is the same stack with a layer of HfO₂, less this stack's.", "check_against_measurements": "This method missed its check: for six elements, differences between mean shifts were 0.32 V off, where 0.25 was allowed and predicting no change gives 0.44. That supports a large change's direction, and not its size. The other quantities are unchecked. No measured shift was compared for Nb.", "limits": "There is no silicon channel, gate metal or fixed charge, and the layer was put at the interface by hand. The potentials have no explicit long-range electrostatics. PET-MAD's energies favour large dipoles more than r²SCAN's do, so it probably exaggerates differences between layers. The slab's free faces can set its gap. The melt's height is fixed by an assumed volume for each oxide, which the added thickness mostly repeats.", "note": "This is one small glass. Its step scatters from glass to glass by 0.6 to 1.2 V, depending on the layer, so only the mean of many is a prediction. A state's shares are as the DFT code divides it among the atoms, and another division would give other shares.", "zero_of_the_shifts": "The blank only adds HfO₂ to HfO₂, which should shift nothing, yet its vacuum step lies 0.26 ± 0.05 V from that of the stack with no layer, for an unknown cause. So the zero of these shifts is unsure by about that much, and those from the blank were mostly more negative than the measured ones. This layer's mean shift is negative from the blank and positive from the stack with no layer, so the calculation doesn't show which way it moves a threshold.", "threshold_shift_of_all_cells_V": {"mean": -0.194, "standard_error": 0.054, "cells": 128, "mean_from_the_stack_with_no_layer": 0.071}, "r2SCAN": {"vacuum_step_hafnia_less_silica_eV": -1.591, "slab_gap_eV": 3.427, "highest_filled_state_shares": {"O": 0.95, "Si": 0.0, "Hf": 0.05, "Nb": 0.0}, "lowest_empty_state_shares": {"O": 0.3, "Si": 0.01, "Hf": 0.01, "Nb": 0.68}, "threshold_shift_V": -0.054, "largest_force_left_eV_per_angstrom": 0.091, "dopants": {"Nb": {"effective_coordination_number": 4.6, "oxygen_bond_angstrom": 1.908, "share_of_its_oxygens_on_Si": 0.23, "share_of_its_oxygens_on_Hf": 0.31}}, "Si_O_Si_bridges": 44, "oxygens_on_one_Si": 8, "O_O_bonds": 0}, "structure_from_the_learned_potentials": {"cell_angstrom": [10.5, 10.5, 30.0], "elements": "O O O O O O Si Si Si O O O Si O Si Si Si Si O O O O O Si O O O Si O O Si O O O Si O O O Si O O Si O O O O O Si Si O Si O O O O O Si O O Si O Si O Si Si Si O O Si O O O O Hf Hf O Hf Hf O O Hf O O O Hf O O O O O O O Hf O Hf O O O O O Hf Hf O O O Hf Hf Hf O Hf O Hf O O O Hf O Hf O O O O O Hf O O O O O Hf O O Hf O Hf O O O Hf O O Hf Hf O O O O O Nb Nb O O Nb O O O Nb Nb Nb O O O O O O Nb O O O O O Nb", "tags": "1100110000001101000110000111010110110110110000010000101110000101010101111222211212222121212221212122212221121111211212122121111222121111111122121111111111111111111111111111", "positions_angstrom": [[0.67, 5.529, 12.277], [2.91, 5.548, 10.724], [2.245, 6.961, 6.056], [9.739, 0.756, 5.27], [2.543, 1.771, 11.337], [7.04, 10.157, 10.243], [4.377, 3.445, 6.838], [8.325, 4.834, 6.618], [2.793, 5.748, 6.985], [3.972, 4.904, 6.205], [1.731, 2.239, 8.908], [9.006, 8.667, 5.597], [3.665, 8.682, 17.245], [3.538, 9.854, 12.456], [6.05, 4.673, 8.846], [7.629, 0.266, 11.625], [5.438, 9.182, 6.674], [8.047, 7.608, 6.394], [8.058, 1.578, 7.04], [6.651, 10.291, 12.836], [3.458, 8.022, 10.53], [2.16, 9.079, 7.807], [0.265, 2.458, 6.846], [9.608, 6.411, 8.629], [4.755, 3.789, 8.398], [6.991, 3.942, 9.96], [2.66, 7.168, 12.814], [0.048, 10.055, 11.268], [3.973, 8.956, 5.998], [8.743, 4.245, 11.954], [6.451, 1.424, 6.918], [7.644, 1.89, 11.55], [4.853, 5.258, 14.659], [10.213, 9.863, 7.477], [10.108, 4.823, 11.257], [0.507, 3.628, 10.643], [1.187, 9.284, 5.399], [5.386, 5.994, 9.641], [3.791, 0.808, 11.738], [9.506, 5.06, 7.731], [9.596, 5.926, 10.17], [2.308, 5.664, 12.242], [5.422, 9.258, 8.317], [1.712, 4.614, 7.456], [3.032, 2.526, 6.724], [6.487, 8.022, 6.268], [5.645, 2.652, 6.206], [3.827, 6.549, 9.822], [9.346, 2.083, 6.18], [3.34, 6.514, 8.297], [2.411, 8.58, 6.271], [6.914, 4.845, 7.465], [4.552, 1.772, 12.782], [8.411, 7.38, 8.003], [0.178, 9.349, 9.855], [0.189, 1.128, 10.941], [1.266, 2.217, 10.451], [0.404, 7.352, 8.4], [8.251, 6.157, 5.681], [1.647, 2.975, 7.479], [6.047, 0.08, 6.114], [2.711, 8.548, 11.939], [5.942, 1.275, 8.451], [7.338, 3.494, 11.493], [10.173, 9.781, 5.856], [5.713, 10.473, 9.367], [8.738, 3.546, 5.696], [4.534, 0.406, 10.368], [0.667, 8.96, 8.42], [6.077, 3.906, 12.451], [1.19, 9.206, 12.058], [7.703, 5.832, 15.147], [4.037, 6.475, 19.16], [2.154, 4.436, 23.198], [9.151, 4.429, 23.204], [0.402, 0.294, 22.906], [0.408, 7.019, 24.299], [7.28, 8.066, 20.552], [0.421, 4.377, 19.182], [7.406, 5.544, 22.919], [8.934, 0.105, 19.318], [7.406, 0.295, 22.913], [5.657, 5.875, 24.73], [0.387, 3.016, 22.715], [3.904, 1.766, 24.299], [9.056, 9.488, 21.025], [2.152, 0.626, 24.716], [5.676, 3.809, 20.935], [5.651, 3.064, 24.684], [2.248, 9.484, 21.048], [2.163, 8.319, 24.662], [3.922, 8.268, 22.711], [0.399, 1.767, 24.298], [2.223, 4.182, 21.09], [3.912, 7.021, 24.299], [9.265, 7.029, 20.754], [9.158, 8.316, 24.676], [9.464, 5.794, 17.33], [2.158, 5.879, 24.722], [2.146, 3.066, 24.665], [5.658, 9.681, 23.195], [0.508, 8.252, 20.546], [9.154, 0.621, 24.724], [3.907, 0.295, 22.904], [5.662, 8.317, 24.674], [7.584, 2.874, 20.609], [5.795, 0.277, 18.403], [5.657, 4.43, 23.207], [3.065, 4.437, 12.984], [3.796, 2.788, 20.567], [2.092, 6.89, 20.813], [5.73, 5.337, 19.305], [5.649, 0.621, 24.722], [9.439, 1.823, 20.236], [8.989, 0.728, 17.311], [7.402, 1.767, 24.306], [5.571, 9.27, 20.956], [9.153, 9.68, 23.197], [3.81, 4.022, 19.069], [9.161, 5.874, 24.728], [3.912, 3.016, 22.718], [0.428, 9.914, 19.225], [3.91, 5.543, 22.914], [2.38, 0.204, 19.094], [1.807, 1.613, 17.629], [5.705, 6.714, 20.931], [0.526, 7.055, 18.822], [9.145, 3.064, 24.682], [7.4, 3.014, 22.721], [2.156, 9.685, 23.191], [1.967, 1.714, 20.418], [0.404, 5.542, 22.913], [3.951, 7.912, 20.65], [7.077, 1.133, 19.863], [0.462, 3.043, 20.638], [9.19, 4.238, 21.12], [4.272, 1.043, 19.607], [8.681, 8.96, 14.789], [2.255, 5.49, 19.284], [7.322, 9.373, 18.856], [0.402, 8.266, 22.714], [7.41, 7.021, 24.306], [9.14, 5.59, 19.392], [7.412, 8.265, 22.716], [8.388, 3.41, 16.191], [10.272, 8.842, 16.762], [9.061, 10.017, 11.909], [3.177, 2.675, 15.039], [4.591, 3.472, 13.658], [0.876, 7.095, 16.804], [2.023, 5.72, 17.25], [3.996, 10.287, 17.324], [5.842, 6.308, 15.739], [2.309, 8.323, 16.428], [0.405, 3.651, 15.616], [4.86, 7.734, 16.783], [9.316, 5.043, 15.698], [7.174, 2.009, 16.01], [6.95, 9.578, 14.572], [6.22, 2.022, 17.626], [8.276, 0.925, 14.808], [7.373, 6.646, 19.089], [5.868, 5.303, 17.258], [0.174, 6.374, 15.191], [6.101, 7.97, 14.539], [9.695, 10.309, 15.823], [3.203, 8.738, 18.865], [5.926, 2.758, 14.922], [6.405, 10.434, 16.188], [7.593, 4.167, 19.145], [0.721, 0.74, 15.145], [1.607, 2.278, 15.894]]}, "structure_after_r2SCAN": {"cell_angstrom": [10.5, 10.5, 30.0], "elements": "O O O O O O Si Si Si O O O Si O Si Si Si Si O O O O O Si O O O Si O O Si O O O Si O O O Si O O Si O O O O O Si Si O Si O O O O O Si O O Si O Si O Si Si Si O O Si O O O O Hf Hf O Hf Hf O O Hf O O O Hf O O O O O O O Hf O Hf O O O O O Hf Hf O O O Hf Hf Hf O Hf O Hf O O O Hf O Hf O O O O O Hf O O O O O Hf O O Hf O Hf O O O Hf O O Hf Hf O O O O O Nb Nb O O Nb O O O Nb Nb Nb O O O O O O Nb O O O O O Nb", "tags": "1100110000001101000110000111010110110110110000010000101110000101010101111222211212222121212221212122212221121111211212122121111222121111111122121111111111111111111111111111", "positions_angstrom": [[0.817, 5.477, 12.326], [2.994, 5.548, 10.76], [2.245, 6.961, 6.056], [9.739, 0.756, 5.27], [2.655, 1.864, 11.339], [7.04, 10.149, 10.266], [4.377, 3.445, 6.838], [8.325, 4.834, 6.618], [2.793, 5.748, 6.985], [3.972, 4.904, 6.205], [1.731, 2.239, 8.908], [9.006, 8.667, 5.597], [4.346, 8.693, 17.244], [3.577, 9.905, 12.45], [6.05, 4.673, 8.846], [7.708, 0.284, 11.603], [5.438, 9.182, 6.674], [8.047, 7.608, 6.394], [8.058, 1.578, 7.04], [6.867, 10.37, 12.93], [3.505, 8.034, 10.519], [2.16, 9.079, 7.807], [0.265, 2.458, 6.846], [9.608, 6.411, 8.629], [4.755, 3.789, 8.398], [7.053, 3.952, 9.913], [2.783, 7.198, 12.828], [0.141, 10.07, 11.285], [3.973, 8.956, 5.998], [8.867, 4.242, 11.91], [6.451, 1.424, 6.918], [7.765, 1.899, 11.463], [5.389, 5.206, 14.716], [10.213, 9.863, 7.477], [10.236, 4.848, 11.259], [0.606, 3.657, 10.619], [1.187, 9.284, 5.399], [5.413, 6.002, 9.625], [3.871, 0.865, 11.753], [9.506, 5.06, 7.731], [9.696, 5.949, 10.181], [2.468, 5.667, 12.306], [5.422, 9.258, 8.317], [1.712, 4.614, 7.456], [3.032, 2.526, 6.724], [6.487, 8.022, 6.268], [5.645, 2.652, 6.206], [3.858, 6.556, 9.817], [9.346, 2.083, 6.18], [3.34, 6.514, 8.297], [2.411, 8.58, 6.271], [6.914, 4.845, 7.465], [4.674, 1.828, 12.763], [8.411, 7.38, 8.003], [0.289, 9.423, 9.852], [0.313, 1.15, 11.038], [1.352, 2.241, 10.47], [0.404, 7.352, 8.4], [8.251, 6.157, 5.681], [1.647, 2.975, 7.479], [6.047, 0.08, 6.114], [2.788, 8.57, 11.939], [5.942, 1.275, 8.451], [7.477, 3.504, 11.423], [10.173, 9.781, 5.856], [5.725, 10.471, 9.369], [8.738, 3.546, 5.696], [4.555, 0.416, 10.366], [0.667, 8.96, 8.42], [6.254, 3.936, 12.4], [1.246, 9.174, 12.072], [8.327, 5.924, 15.178], [4.82, 6.463, 19.171], [2.942, 4.432, 23.182], [9.94, 4.426, 23.188], [1.191, 0.291, 22.89], [1.196, 7.016, 24.283], [8.066, 8.073, 20.535], [1.205, 4.378, 19.169], [8.194, 5.542, 22.903], [9.704, 0.108, 19.274], [8.194, 0.292, 22.897], [6.445, 5.872, 24.714], [1.175, 3.013, 22.699], [4.692, 1.763, 24.283], [9.828, 9.495, 20.999], [2.941, 0.623, 24.7], [6.46, 3.808, 20.912], [6.439, 3.06, 24.667], [3.02, 9.483, 21.038], [2.951, 8.316, 24.646], [4.71, 8.265, 22.695], [1.187, 1.764, 24.282], [3.004, 4.181, 21.074], [4.701, 7.018, 24.282], [10.037, 7.026, 20.771], [9.946, 8.313, 24.66], [10.151, 5.755, 17.311], [2.947, 5.876, 24.706], [2.934, 3.063, 24.649], [6.446, 9.678, 23.178], [1.269, 8.246, 20.523], [9.942, 0.618, 24.708], [4.695, 0.292, 22.888], [6.451, 8.314, 24.658], [8.374, 2.874, 20.578], [6.544, 0.278, 18.373], [6.445, 4.427, 23.191], [3.327, 4.532, 13.095], [4.578, 2.782, 20.552], [2.852, 6.889, 20.776], [6.52, 5.342, 19.308], [6.437, 0.618, 24.706], [10.22, 1.828, 20.187], [9.689, 0.696, 17.272], [8.19, 1.764, 24.29], [6.343, 9.276, 20.931], [9.942, 9.677, 23.181], [4.569, 4.001, 19.05], [9.949, 5.87, 24.712], [4.7, 3.014, 22.702], [1.19, 9.885, 19.198], [4.698, 5.54, 22.898], [3.133, 0.198, 19.108], [2.419, 1.592, 17.702], [6.493, 6.718, 20.929], [1.208, 7.046, 18.799], [9.933, 3.061, 24.666], [8.188, 3.011, 22.705], [2.944, 9.682, 23.175], [2.749, 1.714, 20.427], [1.192, 5.539, 22.897], [4.727, 7.911, 20.64], [7.852, 1.162, 19.774], [1.244, 3.04, 20.622], [9.973, 4.237, 21.1], [5.043, 1.041, 19.597], [9.268, 8.931, 14.71], [3.043, 5.479, 19.265], [8.093, 9.368, 18.847], [1.19, 8.263, 22.697], [8.198, 7.018, 24.289], [9.93, 5.597, 19.392], [8.2, 8.262, 22.7], [8.898, 3.443, 15.934], [10.909, 8.779, 16.684], [9.129, 10.0, 11.845], [3.703, 2.718, 15.15], [4.886, 3.505, 13.696], [1.566, 7.069, 16.782], [2.766, 5.743, 17.24], [4.668, 10.301, 17.333], [6.45, 6.289, 15.722], [2.975, 8.34, 16.447], [0.955, 3.607, 15.774], [5.537, 7.734, 16.796], [9.933, 5.068, 15.667], [7.706, 2.018, 15.844], [7.518, 9.549, 14.534], [6.889, 2.01, 17.528], [8.855, 0.884, 14.746], [8.158, 6.642, 19.086], [6.564, 5.32, 17.257], [0.88, 6.306, 15.176], [6.664, 7.944, 14.516], [10.293, 10.249, 15.77], [3.933, 8.715, 18.87], [6.392, 2.64, 14.763], [7.056, 10.356, 16.184], [8.377, 4.156, 19.115], [1.324, 0.708, 15.143], [2.144, 2.232, 15.983]]}, "run_times": ["melt and quench of 2 cells with the learned potential PET-MAD, 64 runs (172 atoms): 2,460 to 5,323 s each on 4 vCPUs (AMD EPYC, Intel Xeon).", "r²SCAN relaxation, 128 runs (172 atoms): 103 to 619 s each on 16 vCPUs (AMD EPYC, Intel Xeon).", "HSE06 single point, 4 runs (172 atoms): 422 to 573 s each on 16 vCPUs (AMD EPYC)."]}